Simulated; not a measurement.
{"formula": "KTl2BiBr6", "space_group": "R3", "property": "effective masses", "method": {"name": "r²SCAN+rVV10 without spin–orbit coupling or phonons, as the bare bands' conductivity masses, averaged over each edge's carriers at 300 K", "program": "The DFT code and BoltzTraP2 26.3.1"}, "notes": ["A carrier's mass is the harmonic mean over directions.", "The distance to the next band is the least at one k-point, among the states within 0.1 eV of the edge.", "A density-of-states mass gives the effective density of states at 300 K, and can lie under the conductivity mass where a band isn't parabolic.", "Spin–orbit coupling on its heavy atoms can change the masses markedly.", "Coordinates of k are in the reciprocal axes of the conventional cell.", "The remaining notes are on the crystal's structure and ground state.", "Without spin–orbit coupling, the gap in r²SCAN+rVV10 of a compound of Pb, Bi or Po can be far wider than the real one, as it is in PbTe and Bi₂Te₃.", "With spin–orbit coupling a gap in r²SCAN+rVV10 is usually too narrow, so it needn't be nearer the real one than the gap without."], "caution": "Some of these results are doubtful; see the notes after them.", "structure": {"cell": {"a": 8.225, "c": 19.026}, "sites": [["K", "3a", 0, 0, 0], ["Tl", "3a", 0, 0, 0.2212], ["Tl", "3a", 0, 0, 0.7373], ["Bi", "3a", 0, 0, 0.5134], ["Br", "9b", 0.0184, 0.738, 0.6071], ["Br", "9b", 0.0681, 0.3426, 0.1021]], "relaxed_in": "r²SCAN+rVV10", "starting_structure": "a calculated one from the Alexandria database"}, "values": {"electron_mass_mₑ": 1.6, "electron_masses_by_direction_mₑ": {"in the ab plane": 1.6, "along c": 1.6}, "electron_density_of_states_mass_mₑ": 1.4, "effective_density_of_conduction_states_at_300_K_per_cm3": 4.1e+19, "conduction_bottom_at": "zone-boundary point k = (0, 0, 1.5)", "distance_to_the_next_conduction_band_eV": 0.45, "hole_mass_mₑ": 3.7, "hole_masses_by_direction_mₑ": {"in the ab plane": 2.8, "along c": 11}, "hole_density_of_states_mass_mₑ": 3.6, "effective_density_of_valence_states_at_300_K_per_cm3": 1.7e+20, "valence_top_at": "Γ", "distance_to_the_next_valence_band_eV": 0.09}, "ground_state": {"method": "r²SCAN+rVV10", "program": "dft", "energy_above_hull_meV_per_atom": 53, "magnetic_order": "none"}, "notes_on_the_results": {"notes": ["HSE06 puts the valence top at zone-boundary point k = (0, 0, 1.5), so the holes' masses may differ from these.", "The remaining notes are on the crystal's structure and ground state.", "The crystal's relaxation moved far from the starting structure."], "on_the_method": {"known_error": "We have no test on bands as narrow as its holes', whose masses depend strongly on the functional, and whose real carriers often hop as small polarons."}}, "run_times": {"this_property": ["r²SCAN+rVV10 single point with band energies, 2 runs (10 atoms, 3×3×3 k-mesh): 22 s (bands at 31 k-points) and 42 s (bands at 30 k-points) on 4 vCPUs (Intel Xeon).", "r²SCAN+rVV10 single point with band energies, 3 runs (10 atoms, 3×3×3 k-mesh): from 25 s (bands at 216 k-points) to 44 s (bands at 320 k-points) on 16 vCPUs (Intel Xeon), summing to 96 s.", "BoltzTraP2, band interpolation and Boltzmann transport (10 atoms, 6 bands, 249 irreducible k-points): 3 s on 4 vCPUs (AMD EPYC).", "Together these used 30 vCPU-minutes."]}}